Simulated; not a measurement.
{"formula": "AgInSeS", "space_group": "Cc", "property": "Pockels effect", "method": {"name": "r²SCAN perturbation theory for χ⁽²⁾, the Raman tensors and the Born charges, and r²SCAN+rVV10 finite displacements for the vibrations at Γ, in a clamped cell at 0 K and at low optical frequency", "program": "The DFT code, with our own scripts for combining those by Veithen, Gonze and Ghosez's formula", "known_error": "The error of these figures isn't known, since our tests against measurement counted no such run."}, "notes": ["The remaining notes are on the crystal's structure and ground state.", "r²SCAN+rVV10 puts Cu's and Ag's filled d levels too high, so such a compound's gap is typically 0.6 to 1.1 eV too narrow, and can close."], "caution": "Some of these results are doubtful; see the notes after them.", "values": {"largest_r_pm_per_V": null, "largest_n3r_pm_per_V": null, "largest_n3r_over_the_permittivity_along_the_field_pm_per_V": null}, "structure": {"cell": {"a": 8.453, "b": 8.481, "c": 7.111, "beta": 126.01}, "sites": [["Ag", "4a", 0, 0.1519, 0], ["In", "4a", 0.0113, 0.3753, 0.504], ["Se", "4a", 0.1328, 0.1187, 0.746], ["S", "4a", 0.1329, 0.3884, 0.2602]], "relaxed_in": "r²SCAN+rVV10", "starting_structure": "a calculated one from the Open Quantum Materials Database"}, "ground_state": {"method": "r²SCAN+rVV10", "program": "dft", "energy_above_hull_meV_per_atom": 5, "magnetic_order": "none"}, "notes_on_the_results": {"notes": ["This run failed a check, so its figures are only in these notes, as calculated, and aren't given as values. In r²SCAN+rVV10 the least direct gap is only 0.61 eV, which is too small for us to rely on a response of third order.", "The electrons' response keeps r²SCAN's own gap, which is about 0.7 eV on its k-mesh, though a mesh can miss the band edges. The cell is clamped, as above its acoustic resonances, so the part that a piezoelectric strain adds is left out.", "r in pm/V, with its electrons' and its ions' parts in brackets, and x along a, y along b and z normal to both: r₁₃ = +4.22 (+2.39, +1.82), r₅₁ = +4.19 (+2.42, +1.77), r₂₃ = −3.85 (−1.12, −2.73), r₄₂ = −3.04 (−1.11, −1.94), r₃₃ = −0.82 (+0.06, −0.88), r₁₁ = −0.78 (−0.85, +0.07), and the other independent entries are smaller.", "The largest coefficient for any polarisation of the light and direction of the field is 4.81 pm/V, for light polarised at θ = 57° from z and φ = 180° from x, and a field at θ = 63° from z and φ = 180° from x. The clamped permittivity along that field is 10.2.", "Of that coefficient, taken as positive, the electrons give +2.99 pm/V and the ions +1.83. The ions' largest parts come from the vibrations at 142 cm⁻¹ (+1.75 pm/V, with its kinetic energy 71% on Se and 24% on Ag), 274 cm⁻¹ (−1.35 pm/V, with 84% on S and 14% on In) and 188 cm⁻¹ (+1.29 pm/V, with 66% on Se and 29% on In).", "The electrons' refractive index n at low frequency is 2.699 for light polarised at θ = 44° from z and φ = 180° from x; 2.708 along b; 2.757 at θ = 46° from z and φ = 0° from x (x lies along a, and z is normal to a and b). A field E changes the refractive index n by −n³rE/2.", "The product n³r reaches 98.4 pm/V, for light polarised at θ = 55° from z and φ = 0° from x, and a field at θ = 49° from z and φ = 0° from x. There n is 2.756 and r is 4.70 pm/V, of which the electrons give +2.74 pm/V and the ions +1.96. The ions' largest parts come from the vibrations at 205 cm⁻¹ (+1.91 pm/V, with its kinetic energy 45% on Se, 27% on In and 22% on S) and 188 cm⁻¹ (−1.50 pm/V, with 66% on Se and 29% on In).", "The ratio of n³r to the clamped permittivity along the field reaches 9.31 pm/V, for about the same light and field as r."]}, "run_times": {"this_property": ["r²SCAN DFPT Raman tensors and χ⁽²⁾ with their ground state (8 atoms, 4×4×4 k-mesh, 294-point k-mesh for the density and further k-points of its own for the field's response): 8.4 min on 16 vCPUs (AMD EPYC).", "r²SCAN+rVV10 finite-difference Γ-point phonons with their ground state (8 atoms, 200 k-points): 3.2 min on 16 vCPUs (AMD EPYC).", "r²SCAN DFPT permittivity and Born charges with their ground state (8 atoms, 200 k-points, further k-points of its own for the field's response): 95 s on 16 vCPUs (AMD EPYC).", "Together these used 3.5 vCPU-hours."]}}